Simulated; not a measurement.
{"material": "amorphous SiO₂/largely crystalline HfO₂ with an oxide layer of Tb", "family": "dipole layers between amorphous silica and largely crystalline hafnia", "design": {"dopant": "Tb", "codopant": null, "share": 50}, "added_cations_1e14_per_cm2": {"Tb": 7.26}, "method": "Learned potentials made this structure. NEP89 quenched the two films, and PET-MAD relaxed them, and then, with every mass set to 25 u, melted the middle of the stack at 5000 K, held it at 3200 K for 4.5 ps, cooled it to 1400 K in 9 ps and then to 100 K, and relaxed it. r²SCAN in our DFT code at 500 eV (PAW, Γ point, dipole correction) then relaxed it for up to 12 steps, towards 0.12 eV/Å. Atoms tagged 0 stayed where the potentials put them, and those tagged 2 moved as one body. The undoped stacks' and crystalline oxides' values were calculated beforehand in our DFT code, with the same PAW files. A threshold shift is the vacuum step of a blank, which is the same stack with a layer of HfO₂, less this stack's. The learned potential is poor for open 4f shells, so it melted Y in place of Tb, and only the DFT relaxation tells the two apart. There Tb is trivalent, with its 4f electrons held in the core, so their levels are left out of the gap.", "check_against_measurements": "This method missed its check: for six elements, differences between mean shifts were 0.32 V off, where 0.25 was allowed and predicting no change gives 0.44. That supports a large change's direction, and not its size. The other quantities are unchecked. No measured shift was compared for Tb.", "limits": "There is no silicon channel, gate metal or fixed charge, and the layer was put at the interface by hand. The potentials have no explicit long-range electrostatics. PET-MAD's energies favour large dipoles more than r²SCAN's do, so it probably exaggerates differences between layers. The slab's free faces can set its gap. The melt's height is fixed by an assumed volume for each oxide, which the added thickness mostly repeats.", "note": "This is one small glass. Its step scatters from glass to glass by 0.6 to 1.2 V, depending on the layer, so only the mean of many is a prediction. A state's shares are as our DFT code divides it among the atoms, and another division would give other shares.", "caution": "Some of these results are doubtful; see the notes after them.", "zero_of_the_shifts": "The blank only adds HfO₂ to HfO₂, which should shift nothing, yet its vacuum step lies 0.26 ± 0.05 V from that of the stack with no layer, for an unknown cause. So the zero of these shifts is unsure by about that much, and those from the blank were mostly more negative than the measured ones.", "threshold_shift_of_all_cells_V": {"mean": -0.387, "standard_error": 0.08, "cells": 128, "mean_from_the_stack_with_no_layer": -0.123}, "r2SCAN": {"vacuum_step_hafnia_less_silica_eV": -0.666, "slab_gap_eV": 4.31, "highest_filled_state_shares": {"O": 0.93, "Si": 0.0, "Hf": 0.06, "Tb": 0.01}, "lowest_empty_state_shares": {"O": 0.64, "Si": 0.15, "Hf": 0.11, "Tb": 0.09}, "threshold_shift_V": -0.959, "largest_force_left_eV_per_angstrom": 1.932, "dopants": {"Tb": {"effective_coordination_number": 5.16, "oxygen_bond_angstrom": 2.265, "share_of_its_oxygens_on_Si": 0.34, "share_of_its_oxygens_on_Hf": 0.69}}, "Si_O_Si_bridges": 42, "oxygens_on_one_Si": 12, "O_O_bonds": 0}, "structure_from_the_learned_potentials": {"cell_angstrom": [10.5, 10.5, 29.0], "elements": "O Si O O O O O O O O O O O Si Si Si O O Si Si O O O O Si Si O Si Si O Si O Si O O O O Si O Si Si O O O Si O O O O O Si O O O O O O O Si O Si O Si O O Si Si Si Si O O O O Hf O O O Hf O O O Hf O O Hf O O Hf Hf O O Hf O O O O Hf O O O O Hf Hf O Hf O Hf Hf O Hf O O O Hf O O Hf O O Hf O O O Hf Hf O Hf O O O O Hf Hf O O Hf O O O O O Hf O O O O O O Tb O O Tb Tb O Tb O Tb O O O Tb Tb Tb O", "tags": "10011000111011110011001000001110011011000111110101101001111000011100110012112122211122112221111112212122222121121222112122112111221221122111222111111111111111111111", "positions_angstrom": [[6.069, 8.668, 12.683], [8.002, 7.991, 5.909], [7.133, 3.147, 7.28], [7.662, 6.885, 9.466], [0.702, 4.452, 9.367], [8.863, 3.274, 5.372], [6.727, 7.056, 5.522], [1.797, 2.548, 8.359], [0.803, 8.464, 11.79], [4.677, 4.938, 12.815], [1.605, 6.316, 10.762], [3.029, 1.208, 6.445], [3.648, 1.915, 14.708], [5.237, 9.876, 11.938], [10.395, 1.153, 11.467], [1.808, 7.201, 12.107], [7.755, 9.486, 5.247], [6.931, 1.698, 5.023], [4.692, 4.438, 11.261], [3.854, 0.357, 14.373], [6.109, 5.636, 7.655], [7.339, 0.576, 7.383], [10.256, 2.371, 10.413], [2.779, 5.827, 8.261], [5.842, 5.8, 6.068], [6.678, 1.872, 8.15], [9.803, 2.257, 7.828], [6.895, 0.259, 5.825], [3.898, 8.818, 9.286], [1.091, 6.615, 13.466], [0.096, 7.139, 14.633], [10.271, 7.116, 8.04], [10.006, 3.238, 6.509], [6.737, 1.772, 14.998], [5.181, 2.877, 11.246], [5.298, 10.439, 5.827], [5.729, 5.341, 10.337], [6.582, 2.066, 11.22], [10.113, 4.796, 6.955], [2.876, 5.554, 6.661], [8.895, 7.682, 8.698], [7.105, 2.006, 9.686], [7.58, 2.769, 12.263], [4.545, 9.583, 10.539], [0.815, 9.098, 10.281], [0.241, 1.804, 12.942], [8.03, 8.326, 7.494], [3.267, 4.411, 10.463], [1.516, 6.285, 6.076], [4.074, 0.038, 12.827], [2.358, 8.82, 15.747], [4.183, 9.732, 7.992], [9.041, 0.348, 11.766], [0.881, 2.665, 5.86], [4.234, 6.1, 5.937], [9.763, 8.692, 9.738], [3.327, 7.538, 12.373], [2.238, 8.705, 9.497], [2.107, 5.234, 9.671], [3.01, 3.944, 6.467], [10.464, 6.344, 6.616], [6.355, 4.455, 5.253], [4.367, 0.51, 7.03], [9.134, 7.619, 14.187], [0.91, 0.183, 10.61], [6.079, 6.369, 9.129], [2.219, 2.569, 6.779], [7.271, 3.165, 5.667], [0.348, 2.883, 9.026], [4.881, 7.502, 9.122], [9.401, 7.14, 5.61], [5.075, 1.674, 7.933], [3.879, 7.211, 20.349], [9.159, 10.032, 23.549], [2.554, 6.837, 18.175], [4.133, 4.7, 19.752], [5.659, 8.568, 22.156], [9.037, 5.862, 19.657], [2.159, 0.791, 21.969], [2.16, 3.316, 22.157], [7.41, 0.825, 23.925], [5.673, 5.944, 19.905], [2.678, 9.313, 17.227], [9.011, 3.521, 14.831], [7.408, 7.45, 22.445], [3.908, 6.076, 23.917], [7.208, 2.011, 20.318], [6.191, 0.441, 16.453], [2.16, 10.033, 23.55], [3.91, 8.884, 23.977], [9.157, 0.785, 21.966], [5.682, 0.567, 19.85], [5.514, 9.759, 18.086], [7.625, 9.649, 16.426], [1.092, 3.469, 16.277], [7.463, 7.172, 20.316], [8.492, 2.0, 13.846], [3.91, 0.826, 23.92], [2.16, 8.566, 22.158], [5.829, 1.792, 18.071], [5.66, 6.042, 21.964], [2.263, 5.811, 19.846], [3.909, 2.201, 22.45], [9.159, 3.311, 22.161], [5.659, 4.785, 23.546], [7.406, 3.635, 23.976], [3.908, 7.452, 22.447], [9.68, 9.88, 16.289], [7.408, 8.884, 23.972], [3.93, 8.375, 18.545], [0.382, 6.559, 20.158], [0.41, 3.632, 23.976], [7.447, 9.986, 19.956], [5.66, 10.034, 23.549], [9.161, 8.563, 22.158], [0.406, 6.074, 23.926], [9.37, 0.275, 19.846], [7.229, 4.671, 19.772], [9.163, 6.035, 21.965], [2.138, 0.532, 19.938], [2.154, 6.04, 21.967], [3.91, 3.635, 23.975], [6.975, 3.912, 16.905], [0.419, 2.67, 18.025], [0.409, 7.446, 22.451], [1.767, 4.276, 18.627], [7.631, 3.078, 18.596], [3.146, 7.464, 15.336], [0.41, 8.882, 23.977], [7.409, 6.076, 23.917], [0.225, 1.002, 16.435], [2.159, 4.784, 23.549], [7.408, 2.198, 22.451], [0.613, 9.832, 20.113], [3.987, 1.88, 20.301], [0.41, 2.198, 22.45], [5.659, 3.318, 22.155], [5.526, 7.127, 18.297], [6.401, 5.793, 14.887], [3.814, 9.847, 19.923], [5.662, 0.792, 21.968], [9.159, 4.783, 23.549], [0.407, 0.823, 23.921], [8.565, 6.614, 17.886], [8.965, 0.047, 14.43], [0.06, 6.008, 15.751], [6.385, 0.516, 11.746], [0.403, 1.93, 20.193], [2.114, 5.427, 16.536], [2.185, 1.602, 18.229], [9.469, 4.132, 18.568], [7.411, 8.441, 18.379], [4.87, 6.987, 13.773], [3.939, 4.245, 16.445], [5.506, 3.798, 15.071], [4.913, 10.032, 15.265], [3.807, 3.085, 18.367], [9.043, 1.615, 18.288], [9.455, 9.44, 18.196], [2.399, 10.16, 14.754], [8.329, 9.197, 12.856], [1.36, 1.943, 14.853], [8.328, 5.361, 15.96], [0.692, 8.509, 15.504]]}, "structure_after_r2SCAN": {"cell_angstrom": [10.5, 10.5, 29.0], "elements": "O Si O O O O O O O O O O O Si Si Si O O Si Si O O O O Si Si O Si Si O Si O Si O O O O Si O Si Si O O O Si O O O O O Si O O O O O O O Si O Si O Si O O Si Si Si Si O O O O Hf O O O Hf O O O Hf O O Hf O O Hf Hf O O Hf O O O O Hf O O O O Hf Hf O Hf O Hf Hf O Hf O O O Hf O O Hf O O Hf O O O Hf Hf O Hf O O O O Hf Hf O O Hf O O O O O Hf O O O O O O Tb O O Tb Tb O Tb O Tb O O O Tb Tb Tb O", "tags": "10011000111011110011001000001110011011000111110101101001111000011100110012112122211122112221111112212122222121121222112122112111221221122111222111111111111111111111", "positions_angstrom": [[6.213, 8.466, 12.338], [8.002, 7.991, 5.909], [7.133, 3.147, 7.28], [7.648, 6.89, 9.472], [0.662, 4.462, 9.311], [8.863, 3.274, 5.372], [6.727, 7.056, 5.522], [1.797, 2.548, 8.359], [0.97, 8.46, 11.744], [4.674, 4.693, 12.721], [1.624, 6.357, 10.622], [3.029, 1.208, 6.445], [3.953, 0.769, 15.194], [5.29, 9.7, 11.795], [10.518, 1.058, 11.377], [1.922, 7.119, 12.016], [7.755, 9.486, 5.247], [6.931, 1.698, 5.023], [4.644, 4.306, 11.152], [3.902, -0.538, 14.302], [6.109, 5.636, 7.655], [7.339, 0.576, 7.383], [10.377, 2.377, 10.457], [2.779, 5.827, 8.261], [5.842, 5.8, 6.068], [6.678, 1.872, 8.15], [9.803, 2.257, 7.828], [6.895, 0.259, 5.825], [3.872, 8.752, 9.22], [1.138, 6.348, 13.197], [0.001, 6.671, 14.296], [10.271, 7.116, 8.04], [10.006, 3.238, 6.509], [6.649, 1.179, 14.728], [5.073, 2.733, 11.011], [5.298, 10.439, 5.827], [5.684, 5.269, 10.284], [6.493, 1.97, 11.13], [10.113, 4.796, 6.955], [2.876, 5.554, 6.661], [8.895, 7.682, 8.698], [7.171, 2.03, 9.655], [7.325, 2.629, 12.331], [4.404, 9.516, 10.5], [0.871, 8.998, 10.203], [0.614, 1.42, 12.826], [8.03, 8.326, 7.494], [3.192, 4.34, 10.412], [1.516, 6.285, 6.076], [4.191, -0.195, 12.823], [2.233, 8.157, 15.564], [4.183, 9.732, 7.992], [9.06, 0.427, 11.678], [0.881, 2.665, 5.86], [4.234, 6.1, 5.937], [9.722, 8.568, 9.872], [3.448, 7.37, 12.303], [2.211, 8.604, 9.327], [2.081, 5.2, 9.617], [3.01, 3.944, 6.467], [10.464, 6.344, 6.616], [6.355, 4.455, 5.253], [4.367, 0.51, 7.03], [9.134, 7.278, 13.733], [0.872, 0.095, 10.346], [6.067, 6.341, 9.13], [2.219, 2.569, 6.779], [7.271, 3.165, 5.667], [0.35, 2.878, 9.026], [4.885, 7.472, 9.074], [9.401, 7.14, 5.61], [5.075, 1.674, 7.933], [3.828, 6.502, 19.975], [9.082, 9.322, 23.168], [2.438, 6.215, 17.836], [4.073, 4.028, 19.271], [5.582, 7.858, 21.775], [8.965, 5.221, 19.316], [2.082, 0.081, 21.588], [2.083, 2.606, 21.776], [7.332, 0.115, 23.544], [5.603, 5.252, 19.513], [2.576, 8.745, 16.996], [8.871, 2.87, 14.764], [7.331, 6.74, 22.064], [3.83, 5.366, 23.536], [7.134, 1.34, 19.954], [5.953, -0.15, 16.111], [2.082, 9.323, 23.169], [3.833, 8.174, 23.596], [9.08, 0.075, 21.585], [5.583, -0.099, 19.494], [5.378, 9.123, 17.744], [7.516, 9.205, 16.113], [0.948, 2.884, 15.946], [7.374, 6.508, 19.935], [8.352, 1.465, 13.659], [3.832, 0.116, 23.539], [2.082, 7.856, 21.777], [5.777, 1.14, 17.742], [5.583, 5.332, 21.583], [2.185, 5.134, 19.47], [3.832, 1.491, 22.069], [9.082, 2.601, 21.78], [5.582, 4.075, 23.165], [7.329, 2.925, 23.594], [3.83, 6.742, 22.066], [9.558, 9.345, 15.943], [7.331, 8.174, 23.591], [3.852, 7.702, 18.226], [0.314, 5.896, 19.818], [0.333, 2.922, 23.594], [7.359, 9.331, 19.592], [5.583, 9.324, 23.168], [9.084, 7.853, 21.776], [0.329, 5.364, 23.544], [9.292, -0.375, 19.472], [7.188, 4.002, 19.458], [9.085, 5.325, 21.584], [2.069, -0.122, 19.539], [2.076, 5.33, 21.586], [3.833, 2.925, 23.594], [6.719, 3.372, 16.668], [0.306, 2.049, 17.684], [0.332, 6.736, 22.07], [1.678, 3.631, 18.258], [7.516, 2.419, 18.252], [3.065, 6.829, 15.173], [0.333, 8.172, 23.596], [7.331, 5.366, 23.536], [0.191, 0.397, 16.097], [2.082, 4.074, 23.168], [7.331, 1.488, 22.07], [0.537, 9.187, 19.731], [3.899, 1.205, 19.898], [0.332, 1.488, 22.068], [5.582, 2.608, 21.774], [5.448, 6.463, 17.913], [6.473, 5.368, 14.714], [3.719, 9.152, 19.618], [5.585, 0.082, 21.587], [9.082, 4.073, 23.168], [0.33, 0.113, 23.54], [8.571, 6.065, 17.58], [8.918, -0.484, 14.078], [-0.06, 5.424, 15.271], [6.349, 0.386, 11.497], [0.319, 1.27, 19.812], [1.985, 4.818, 16.168], [2.093, 0.992, 17.835], [9.34, 3.54, 18.104], [7.315, 7.839, 17.997], [4.991, 6.744, 13.757], [3.741, 3.536, 15.832], [5.57, 3.37, 14.674], [4.982, 8.934, 14.892], [3.767, 2.411, 17.869], [8.95, 0.99, 17.922], [9.374, 8.824, 17.829], [2.391, 9.398, 14.461], [8.493, 8.834, 12.307], [1.595, 1.307, 14.75], [8.328, 4.728, 15.815], [0.583, 7.914, 15.329]]}, "notes_on_the_results": {"known_limit": "Where our DFT code holds a lanthanide's 4f shell in the core, it uses pslibrary's PAW files with an added f projector. That projector was set by agreement with VASP, so a repeat in VASP isn't wholly independent. "}, "run_times": ["melt and quench of 2 cells with the learned potential PET-MAD, 64 runs (164 atoms): 2,140 to 5,360 s each on 4 vCPUs (AMD EPYC, Intel Xeon).", "r²SCAN relaxation in our DFT code, 128 runs (164 atoms): 125 to 1,209 s each on 16 vCPUs (AMD EPYC, Intel Xeon).", "HSE06 single point in our DFT code, 4 runs (164 atoms): 485 to 1,834 s each on 16 vCPUs (AMD EPYC, Intel Xeon)."]}